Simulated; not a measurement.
{"material": "amorphous SiO₂/largely crystalline HfO₂ with an oxide layer of 75% Sn and 25% Sc", "family": "dipole layers between amorphous silica and largely crystalline hafnia", "design": {"dopant": "Sc", "codopant": "Sn", "share": 75}, "added_cations_1e14_per_cm2": {"Sc": 1.81, "Sn": 5.44}, "method": "Learned potentials made this structure. NEP89 quenched the two films, and PET-MAD relaxed them, and then, with every mass set to 25 u, melted the middle of the stack at 5000 K, held it at 3200 K for 4.5 ps, cooled it to 1400 K in 9 ps and then to 100 K, and relaxed it. r²SCAN at 500 eV (PAW, Γ point, dipole correction) then relaxed it for up to 12 steps, towards 0.12 eV/Å. Atoms tagged 0 stayed where the potentials put them, and those tagged 2 moved as one body. The undoped stacks' and crystalline oxides' values were calculated beforehand in the DFT code, with the same PAW files. A threshold shift is the vacuum step of a blank, which is the same stack with a layer of HfO₂, less this stack's.", "check_against_measurements": "This method missed its check: for six elements, differences between mean shifts were 0.32 V off, where 0.25 was allowed and predicting no change gives 0.44. That supports a large change's direction, and not its size. The other quantities are unchecked. Measured with Sc alone, in other stacks: −0.05 V for a whole film of its oxide, with fixed charge taken out (Adachi et al., ECS Transactions 11(4), 157, 2007). No measured shift was compared for Sn.", "limits": "There is no silicon channel, gate metal or fixed charge, and the layer was put at the interface by hand. The potentials have no explicit long-range electrostatics. PET-MAD's energies favour large dipoles more than r²SCAN's do, so it probably exaggerates differences between layers. The slab's free faces can set its gap. The melt's height is fixed by an assumed volume for each oxide, which the added thickness mostly repeats.", "note": "This is one small glass. Its step scatters from glass to glass by 0.6 to 1.2 V, depending on the layer, so only the mean of many is a prediction. A state's shares are as the DFT code divides it among the atoms, and another division would give other shares.", "zero_of_the_shifts": "The blank only adds HfO₂ to HfO₂, which should shift nothing, yet its vacuum step lies 0.26 ± 0.05 V from that of the stack with no layer, for an unknown cause. So the zero of these shifts is unsure by about that much, and those from the blank were mostly more negative than the measured ones. This layer's mean shift is negative from the blank and positive from the stack with no layer, so the calculation doesn't show which way it moves a threshold.", "threshold_shift_of_all_cells_V": {"mean": -0.063, "standard_error": 0.071, "cells": 120, "mean_from_the_stack_with_no_layer": 0.221}, "r2SCAN": {"vacuum_step_hafnia_less_silica_eV": -2.26, "slab_gap_eV": 1.699, "highest_filled_state_shares": {"O": 0.95, "Si": 0.0, "Hf": 0.05, "Sn": 0.0, "Sc": 0.0}, "lowest_empty_state_shares": {"O": 0.53, "Si": 0.01, "Hf": 0.03, "Sn": 0.42, "Sc": 0.01}, "threshold_shift_V": 0.316, "largest_force_left_eV_per_angstrom": 0.269, "dopants": {"Sc": {"effective_coordination_number": 5.16, "oxygen_bond_angstrom": 2.09, "share_of_its_oxygens_on_Si": 0.18, "share_of_its_oxygens_on_Hf": 0.55}, "Sn": {"effective_coordination_number": 4.71, "oxygen_bond_angstrom": 2.025, "share_of_its_oxygens_on_Si": 0.35, "share_of_its_oxygens_on_Hf": 0.52}}, "Si_O_Si_bridges": 41, "oxygens_on_one_Si": 15, "O_O_bonds": 0}, "structure_from_the_learned_potentials": {"cell_angstrom": [10.5, 10.5, 29.0], "elements": "O O O O O Si Si O Si Si Si Si O O O O O O Si O O O Si O Si Si O Si Si O O O O O O Si O O O O Si O O O O Si Si Si O O O Si Si Si O O O O O O O Si O O O Si O O Si Si O O Hf Hf O Hf Hf O Hf O O O O O Hf O O O O Hf O O Hf Hf Hf Hf Hf O Hf O O Hf Hf O O O O O O O O Hf O O Hf O Hf O O O O O Hf O O Hf O O O O O Hf O O O O Hf O Hf O O O Hf O O Sn O O O O O O Sn O O O Sn O Sn O O Sc Sc Sn Sn O O", "tags": "11100010101011010011110001001100010111001110101101010011110111000111000021212112221112111112212111112221211122222222222121111112212221112112122211111111111111111111111", "positions_angstrom": [[7.904, 0.671, 9.984], [1.331, 7.85, 9.667], [7.51, 7.14, 15.17], [3.056, 2.138, 5.217], [9.836, 2.84, 7.509], [6.588, 8.017, 8.466], [9.553, 8.003, 11.399], [6.633, 6.939, 7.262], [2.838, 8.245, 9.28], [5.746, 5.693, 6.774], [4.754, 3.027, 11.345], [9.728, 3.36, 5.955], [9.594, 9.243, 10.309], [4.068, 9.954, 12.774], [7.892, 8.933, 8.312], [2.63, 0.031, 16.376], [4.562, 0.267, 6.384], [6.863, 2.815, 7.45], [6.7, 7.186, 11.527], [1.158, 3.044, 11.768], [7.271, 0.641, 12.457], [6.463, 7.413, 9.932], [1.737, 2.535, 6.05], [1.404, 1.349, 7.126], [3.181, 6.99, 6.63], [0.683, 6.368, 9.853], [0.522, 5.616, 8.459], [4.098, 9.515, 7.251], [0.15, 8.175, 16.719], [2.91, 7.709, 12.996], [2.936, 9.624, 8.402], [5.341, 8.984, 8.14], [10.031, 4.957, 6.08], [9.811, 1.079, 11.851], [1.696, 6.51, 6.228], [0.715, 1.58, 11.239], [3.738, 8.397, 10.586], [0.147, 7.963, 12.578], [3.284, 7.019, 8.264], [5.412, 4.876, 8.135], [8.743, 6.15, 15.08], [0.591, 1.651, 9.614], [8.238, 2.995, 11.345], [1.871, 3.975, 6.819], [4.048, 1.585, 11.37], [6.883, 3.196, 5.855], [2.015, 4.419, 11.914], [3.213, 0.791, 12.497], [3.531, 8.483, 6.128], [3.596, 4.135, 11.625], [0.426, 2.668, 5.094], [4.047, 8.45, 12.176], [5.512, 3.273, 8.25], [0.095, 1.511, 8.082], [9.738, 6.631, 10.509], [8.051, 7.94, 11.993], [1.638, 5.455, 10.738], [9.386, 9.234, 16.714], [6.562, 4.777, 5.725], [1.496, 8.337, 15.707], [7.206, 9.611, 18.18], [8.725, 10.02, 9.173], [9.449, 0.382, 7.984], [4.343, 6.039, 6.05], [8.344, 2.953, 5.247], [8.272, 1.38, 11.408], [5.437, 3.036, 9.848], [5.517, 7.856, 12.389], [0.892, 5.282, 6.92], [4.426, 1.811, 6.008], [4.299, 2.592, 7.431], [5.72, 2.302, 5.16], [7.36, 1.782, 23.475], [0.339, 2.798, 19.695], [2.107, 0.639, 23.895], [0.403, 7.996, 19.758], [3.859, 1.789, 23.475], [7.574, 0.082, 15.449], [8.875, 0.619, 17.736], [2.104, 5.892, 23.903], [0.356, 3.042, 21.896], [9.107, 8.332, 23.844], [9.123, 4.157, 20.248], [1.623, 5.147, 13.301], [3.714, 2.97, 19.778], [5.611, 0.638, 23.898], [7.668, 3.08, 14.442], [3.079, 1.603, 13.87], [3.88, 1.543, 18.064], [7.304, 2.775, 19.818], [2.024, 4.064, 20.314], [0.354, 5.568, 22.088], [3.854, 7.042, 23.473], [2.109, 0.201, 18.477], [9.107, 9.7, 22.366], [5.737, 5.556, 18.609], [7.47, 8.198, 19.754], [3.071, 6.538, 15.367], [9.1, 5.48, 18.528], [1.786, 0.485, 11.779], [9.104, 5.89, 23.906], [0.356, 1.785, 23.476], [5.608, 9.703, 22.37], [5.646, 4.248, 20.261], [5.606, 5.894, 23.902], [2.084, 9.488, 20.25], [8.741, 5.01, 16.308], [2.104, 1.66, 19.9], [7.359, 0.317, 22.078], [5.606, 3.081, 23.85], [9.107, 3.077, 23.858], [2.106, 9.706, 22.366], [2.103, 8.334, 23.838], [0.356, 8.294, 21.886], [7.357, 7.039, 23.475], [0.356, 0.32, 22.08], [9.106, 4.449, 22.383], [7.366, 3.04, 21.897], [5.603, 8.335, 23.844], [5.51, 1.696, 20.098], [3.857, 8.294, 21.886], [6.683, 5.601, 11.728], [1.345, 7.029, 13.906], [9.157, 6.841, 20.044], [8.891, 5.365, 13.669], [5.507, 0.278, 18.668], [2.071, 6.922, 19.9], [7.361, 8.289, 21.888], [3.856, 5.567, 22.09], [3.956, 4.403, 18.405], [3.86, 0.32, 22.082], [5.606, 4.455, 22.38], [2.108, 3.08, 23.85], [8.908, 2.232, 16.607], [8.975, 1.65, 19.613], [5.48, 2.031, 15.561], [0.355, 7.041, 23.472], [3.853, 9.383, 18.343], [3.737, 7.926, 19.794], [9.105, 0.634, 23.896], [0.996, 9.008, 18.03], [7.358, 5.566, 22.089], [2.104, 4.453, 22.379], [3.858, 3.042, 21.893], [7.379, 4.217, 18.377], [7.549, 4.196, 12.742], [0.088, 4.047, 18.116], [5.801, 3.078, 12.593], [9.152, 9.369, 20.156], [10.418, 6.938, 17.836], [0.382, 1.211, 18.079], [5.559, 6.99, 20.014], [3.684, 5.083, 16.511], [5.685, 9.511, 20.257], [5.208, 9.128, 15.929], [10.146, 7.006, 15.319], [10.471, 3.487, 16.02], [4.09, 6.884, 17.778], [3.465, 8.416, 16.371], [6.928, 1.663, 17.998], [7.393, 6.814, 18.193], [7.095, 3.345, 16.46], [7.168, 8.782, 16.153], [6.752, 1.314, 14.184], [3.536, 1.675, 15.8], [5.676, 4.857, 16.52], [2.689, 3.44, 16.047]]}, "structure_after_r2SCAN": {"cell_angstrom": [10.5, 10.5, 29.0], "elements": "O O O O O Si Si O Si Si Si Si O O O O O O Si O O O Si O Si Si O Si Si O O O O O O Si O O O O Si O O O O Si Si Si O O O Si Si Si O O O O O O O Si O O O Si O O Si Si O O Hf Hf O Hf Hf O Hf O O O O O Hf O O O O Hf O O Hf Hf Hf Hf Hf O Hf O O Hf Hf O O O O O O O O Hf O O Hf O Hf O O O O O Hf O O Hf O O O O O Hf O O O O Hf O Hf O O O Hf O O Sn O O O O O O Sn O O O Sn O Sn O O Sc Sc Sn Sn O O", "tags": "11100010101011010011110001001100010111001110101101010011110111000111000021212112221112111112212111112221211122222222222121111112212221112112122211111111111111111111111", "positions_angstrom": [[7.793, 0.715, 9.843], [1.248, 7.893, 9.59], [7.432, 6.746, 15.188], [3.056, 2.138, 5.217], [9.836, 2.84, 7.509], [6.588, 8.017, 8.466], [9.425, 8.022, 11.338], [6.633, 6.939, 7.262], [2.781, 8.244, 9.255], [5.746, 5.693, 6.774], [4.543, 3.022, 11.232], [9.728, 3.36, 5.955], [9.484, 9.331, 10.359], [4.038, 10.128, 12.702], [7.892, 8.933, 8.312], [2.402, -0.207, 16.101], [4.562, 0.267, 6.384], [6.863, 2.815, 7.45], [6.575, 7.21, 11.536], [1.043, 3.047, 11.738], [7.089, 0.595, 12.246], [6.423, 7.401, 9.935], [1.737, 2.535, 6.05], [1.404, 1.349, 7.126], [3.181, 6.99, 6.63], [0.567, 6.435, 9.806], [0.522, 5.616, 8.459], [4.098, 9.515, 7.251], [-0.107, 8.008, 16.501], [2.862, 7.943, 13.182], [2.936, 9.624, 8.402], [5.341, 8.984, 8.14], [10.031, 4.957, 6.08], [9.622, 1.186, 11.803], [1.696, 6.51, 6.228], [0.563, 1.588, 11.219], [3.579, 8.387, 10.644], [0.068, 7.924, 12.468], [3.284, 7.019, 8.264], [5.412, 4.876, 8.135], [8.732, 5.871, 14.904], [0.562, 1.647, 9.612], [7.983, 3.019, 11.191], [1.871, 3.975, 6.819], [3.711, 1.648, 11.187], [6.883, 3.196, 5.855], [1.881, 4.425, 11.866], [3.008, 0.846, 12.386], [3.531, 8.483, 6.128], [3.455, 4.197, 11.512], [0.426, 2.668, 5.094], [3.958, 8.569, 12.199], [5.512, 3.273, 8.25], [0.095, 1.511, 8.082], [9.582, 6.715, 10.363], [7.963, 7.89, 12.023], [1.433, 5.581, 10.842], [9.146, 9.074, 16.288], [6.562, 4.777, 5.725], [1.365, 8.069, 15.694], [7.052, 9.369, 17.87], [8.679, 10.054, 9.136], [9.449, 0.382, 7.984], [4.343, 6.039, 6.05], [8.344, 2.953, 5.247], [8.1, 1.413, 11.267], [5.372, 3.026, 9.841], [5.439, 7.99, 12.394], [0.892, 5.282, 6.92], [4.426, 1.811, 6.008], [4.299, 2.592, 7.431], [5.72, 2.302, 5.16], [7.133, 1.523, 23.242], [0.195, 2.602, 19.594], [1.88, 0.379, 23.661], [0.149, 7.82, 19.553], [3.632, 1.53, 23.242], [7.265, 0.004, 15.188], [8.648, 0.387, 17.365], [1.877, 5.633, 23.669], [0.129, 2.783, 21.663], [8.88, 8.072, 23.611], [8.876, 3.884, 20.019], [1.549, 5.072, 13.317], [3.524, 2.685, 19.556], [5.384, 0.379, 23.665], [7.341, 2.98, 14.297], [2.841, 1.709, 13.738], [3.644, 1.338, 17.768], [7.135, 2.514, 19.56], [1.836, 3.798, 20.087], [0.127, 5.308, 21.855], [3.628, 6.783, 23.239], [1.882, -0.034, 18.207], [8.88, 9.44, 22.132], [5.515, 5.307, 18.405], [7.235, 7.975, 19.537], [3.022, 6.347, 15.116], [8.868, 5.302, 18.378], [1.563, 0.437, 11.799], [8.878, 5.631, 23.672], [0.129, 1.526, 23.242], [5.381, 9.444, 22.136], [5.441, 3.957, 19.985], [5.38, 5.635, 23.668], [1.866, 9.248, 19.993], [8.989, 4.69, 16.086], [1.874, 1.381, 19.65], [7.132, 0.058, 21.844], [5.379, 2.821, 23.616], [8.881, 2.818, 23.624], [1.879, 9.446, 22.133], [1.876, 8.074, 23.605], [0.129, 8.034, 21.652], [7.13, 6.78, 23.241], [0.129, 0.061, 21.846], [8.879, 4.19, 22.15], [7.139, 2.78, 21.663], [5.376, 8.075, 23.611], [5.332, 1.423, 19.743], [3.63, 8.035, 21.653], [6.396, 5.647, 11.853], [1.251, 6.978, 13.772], [8.947, 6.603, 19.881], [8.806, 5.163, 13.464], [5.325, -0.011, 18.325], [1.81, 6.706, 19.571], [7.134, 8.03, 21.655], [3.629, 5.307, 21.856], [3.67, 4.128, 18.174], [3.633, 0.061, 21.849], [5.38, 4.195, 22.147], [1.882, 2.82, 23.616], [8.813, 2.022, 16.183], [8.858, 1.406, 19.206], [5.152, 1.851, 15.39], [0.128, 6.782, 23.238], [3.583, 9.161, 18.09], [3.479, 7.688, 19.575], [8.878, 0.374, 23.662], [0.501, 9.021, 17.852], [7.132, 5.307, 21.855], [1.877, 4.193, 22.145], [3.632, 2.783, 21.66], [7.206, 3.97, 18.091], [7.307, 4.131, 12.629], [0.022, 3.988, 18.082], [5.544, 2.964, 12.526], [8.889, 9.14, 19.941], [10.121, 6.825, 17.642], [0.331, 1.31, 17.543], [5.3, 6.727, 19.788], [3.364, 4.921, 16.378], [5.486, 9.271, 19.945], [5.065, 8.978, 15.821], [10.032, 6.868, 15.097], [10.468, 3.058, 16.357], [3.878, 6.652, 17.565], [3.338, 8.197, 16.141], [6.787, 1.421, 17.671], [7.177, 6.528, 18.042], [6.799, 3.078, 16.233], [7.035, 8.608, 15.791], [6.381, 1.232, 13.905], [3.222, 1.501, 15.651], [5.348, 4.562, 16.314], [2.018, 3.257, 15.948]]}, "run_times": ["melt and quench of 2 cells with the learned potential PET-MAD, 64 runs (167 atoms): 2,119 to 5,516 s each on 4 vCPUs (AMD EPYC, Intel Xeon).", "r²SCAN relaxation, 127 runs (167 atoms): 116 to 1,240 s each on 16 vCPUs (AMD EPYC, Intel Xeon).", "HSE06 single point, 4 runs (167 atoms): 439 to 842 s each on 16 vCPUs (AMD EPYC, Intel Xeon)."]}